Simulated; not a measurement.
{"formula": "K2MnP2O7", "space_group": "P2_1/c", "property": "band gap", "method": {"name": "HSE06, without phonons or spin–orbit coupling", "program": "dft"}, "notes": ["Excitations within a partly filled d shell can absorb light far below this gap.", "Coordinates of k are in the reciprocal axes of the conventional cell.", "The remaining notes are on the crystal's structure and ground state.", "r²SCAN+U can choose the wrong magnetic order, or give one to a crystal that really has none."], "values": {"band_gap_eV": 5.78, "gap_type": "direct", "valence_top_at": "Γ", "conduction_bottom_at": "Γ", "least_direct_gap_eV": 5.78, "sizes_of_the_largest_moments_within_atomic_spheres_μB": {"Mn": 4.3}}, "structure": {"cell": {"a": 9.573, "b": 5.532, "c": 13.832, "beta": 117.54}, "sites": [["K", "4e", 0.0063, 0.2318, 0.1352], ["K", "4e", 0.4643, 0.2249, 0.322], ["Mn", "4e", 0.2683, 0.2409, 0.5196], ["P", "4e", 0.1687, 0.7405, 0.1388], ["P", "4e", 0.3277, 0.7224, 0.3799], ["O", "4e", 0.0086, 0.2299, 0.4314], ["O", "4e", 0.1854, 0.7004, 0.7598], ["O", "4e", 0.2455, 0.5449, 0.614], ["O", "4e", 0.2508, 0.5011, 0.146], ["O", "4e", 0.283, 0.0311, 0.8984], ["O", "4e", 0.3127, 0.5898, 0.9539], ["O", "4e", 0.4789, 0.7322, 0.3699]], "relaxed_in": "r²SCAN+U (U = 1.7 eV on Mn)", "starting_structure": "a calculated one from the Materials Project"}, "ground_state": {"method": "r²SCAN+U", "program": "dft", "energy_above_hull_meV_per_atom": 0, "band_gap_eV": 4.77, "magnetic_order": "antiferromagnetic"}, "notes_on_the_results": {"notes": ["The valence bands are as high at the zone-boundary point k = (0.5, 0, 0), to within 0.01 eV."], "on_the_method": {"known_error": "We have no test on such salts of divalent manganese, and in our tests on ten ionic halides without moments, to which it gave 4 to 6 eV, HSE06 was 1.1 to 2.6 eV narrower than the measured band gap."}}, "run_times": {"this_property": ["HSE06 single point with band energies (48 atoms, 12 k-points, bands at 6 k-points, spin-polarised): 92 s on 32 vCPUs (AMD EPYC)."]}}